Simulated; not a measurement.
{"formula": "Mn3Al", "space_group": "Fm-3m", "property": "optical response and colour of a metal", "method": {"name": "r²SCAN", "program": "dft", "known_error": "In our tests on 21 metals, its reflectance near 633 nm missed the measured one by 4 percentage points in the median, but by 19 to 28 in copper, TiN and AuAl₂, and in an earlier test by 38 in VN."}, "notes": ["The spectrum is that of independent particles, without local fields or spin–orbit coupling. The free electrons' damping isn't calculated, but taken as 0.1 eV. The transitions between bands are smeared by 0.1 eV, and their lifetimes, which would smooth peaks and dips, are left out.", "A reflectance is a flat surface's at normal incidence, and the colour is that of its mirror reflection in daylight. They and ε are means over polarisations. The film is free-standing and has that mean ε, and the sunlight is AM1.5G. The sphere is far smaller than the wavelength, and a value for a range is a mean over photon energy. The dip is the lowest clear local minimum from 390 to 750 nm, and its place is only rough.", "These are the figures of the magnetic order that is given, and can change much with that order. The plasma energy and colour can be far off if the moments are false.", "The lowest plasmon is taken as the first energy at which ε₁ rises through zero with an ε₂ under 2, or under 5 if that zero is sharp. The strongest peak of energy loss can lie far higher. Over 8 eV ε₁ often grazes zero, so the plasmon can be many eV wide, and another zero could have counted. Its energy hasn't been tested against measurement.", "The remaining notes are on the crystal's structure and ground state.", "r²SCAN can give a metal moments that are too large, or that the real one lacks, and can choose the wrong order.", "r²SCAN's large moments on Mn made several metals' volumes over 5% too large in our tests."], "caution": "The crystal's structure or ground state is in some doubt; see the notes after the results.", "values": {"unscreened_plasma_energy_of_free_electrons_eV": 4.4, "lowest_plasmon_eV": 15.2, "interband_onset_eV": null, "reflectance_percent": {"450 nm": 42, "550 nm": 34, "633 nm": 37, "650 nm": 39}, "permittivity_at_633_nm": {"ε1": 2.1, "ε2": 9.4}, "dip_in_reflectance": {"wavelength_nm": 540, "reflectance_percent": 34}, "interband_ε2": {"0.5 eV": 22, "0.75 eV": 23, "1 eV": 24, "1.25 eV": 22, "1.5 eV": 13, "2 eV": 9.0, "3 eV": 13, "5 eV": 9.6}, "colour_CIELAB": {"L*": 66, "a*": 5, "b*": -8, "C*": 9}, "sunlight_absorbed_by_an_opaque_piece_percent": 50, "daylight_through_a_10_nm_film_percent": 42, "absorption_of_a_small_sphere_in_water_um2_per_um3": {"400 to 700 nm": 15, "700 to 1350 nm": 8.9}, "mean_interband_ε2_from_800_to_2500_nm": 22}, "structure": {"cell": {"a": 6.173}, "sites": [["Mn", "4a", 0, 0, 0], ["Mn", "8c", 0.25, 0.25, 0.25], ["Al", "4b", 0.5, 0.5, 0.5]], "relaxed_in": "r²SCAN", "starting_structure": "a calculated one from the Materials Project"}, "ground_state": {"method": "r²SCAN", "program": "dft", "energy_above_hull_meV_per_atom": 26, "magnetic_order": "ferrimagnetic", "kind_of_order_is_decided_in_this_method": false}, "notes_on_the_results": {"notes": ["The mean ε₁ first rises through zero at 1.75 eV, but with an ε₂ of 11 that is too damped to count as a plasmon. The lowest zero that is sharp, or has little loss, is the plasmon at 15.20 eV.", "Up to 8 eV, the mean ε₂ of the transitions between bands has local peaks of 15 at 2.9 eV and 16 at 4.1 eV. It is already over 1 at 0.3 eV, the lowest energy that is looked at, so no onset is given. A clear window, in which it stays under 1 just above the plasmon, is looked for only where the plasmon lies under 5 eV.", "Between 0.5 and 5 eV, a small sphere of it in water absorbs with its most prominent peak at 1.92 eV, where its cross-section for each volume is 17 μm² per μm³ and ε is 1.7 + 9.6i. By 5 eV that cross-section has risen further, to 54. The sphere's plasmon needs ε₁ near −3.5 and a small ε₂.", "The remaining notes are on the crystal's structure and ground state.", "The crystal lies 26 meV per atom above another structure of this formula, one from our own calculations in space group I4/mmm.", "The magnetic order is undecided, since the lowest states are too close to rank with confidence."]}, "run_times": {"this_property": ["r²SCAN single point with independent-particle optics (4 atoms, 16×16×16 k-mesh, 61 bands, k·p interpolation between the k-points, spin-polarised): 50 s on 4 vCPUs (AMD EPYC)."]}}